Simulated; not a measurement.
{"formula": "Ti2MnB2", "space_group": "P4/mbm", "property": "electric field gradients and quadrupole couplings", "method": {"name": "r²SCAN", "program": "dft", "known_error": "In our tests on 74 crystals, 83 quadrupole couplings of various elements lay typically 10% from the measured ones, and within 25% four times in five, though small ones can be far off."}, "notes": ["The gradients are for atoms at rest. Vzz is the tensor's principal value of largest size. A coupling is the size of eQVzz/h, for the isotope's tabulated quadrupole moment Q (Stone, IAEA, INDC(NDS)-0833, 2021)."], "caution": "Some of these results are doubtful; see the notes after them.", "values": {"sites": {"Ti": {"Vzz_1e21_V_per_m2": -1.46, "asymmetry": 0.19, "isotope": "49Ti", "quadrupole_coupling_size_MHz": 8.73, "highest_NQR_line_MHz": 1.86}, "Mn": {"Vzz_1e21_V_per_m2": 4.12, "asymmetry": 0.0, "isotope": "55Mn", "quadrupole_coupling_size_MHz": 32.9, "highest_NQR_line_MHz": 9.87}, "B": {"Vzz_1e21_V_per_m2": 0.3, "asymmetry": 0.73, "Vzz_axis": "along c", "isotope": "11B", "quadrupole_coupling_size_MHz": 0.293, "highest_NQR_line_MHz": 0.159}}}, "structure": {"cell": {"a": 5.752, "c": 3.123}, "sites": [["Ti", "4g", 0.1828, 0.6828, 0], ["Mn", "2b", 0, 0, 0.5], ["B", "4h", 0.3907, 0.8907, 0.5]], "relaxed_in": "r²SCAN", "starting_structure": "a calculated one, made by putting other elements into a structure from the Materials Project or the Crystallography Open Database and relaxing it with the learned potential PET-OMat"}, "ground_state": {"method": "r²SCAN", "program": "dft", "energy_above_hull_meV_per_atom": 0, "magnetic_order": "none"}, "notes_on_the_results": {"notes": ["By Löwdin's projections, B's p orbital along the axis of Vzz holds 0.92 electrons, and the two across it 0.96 each on average. These counts move charge from anions to cations, so they compare only between sites with like neighbours, and to about 0.03 electron. In our tests an imbalance of under 0.2 electron followed the gradient poorly.", "At Ti and Mn, a coarser mesh of k-points may change the gradient by up to a quarter, or by 0.04 × 10²¹ V/m² where it is small."]}, "run_times": {"this_property": ["r²SCAN single point with electric field gradients (10 atoms, 3,744 k-points): 13 s on 16 vCPUs (AMD EPYC).", "r²SCAN single point with electric field gradients (10 atoms, 1,782 k-points): 21 s on 4 vCPUs (AMD EPYC).", "r²SCAN single point (10 atoms, 792 k-points): 16 s on 4 vCPUs (AMD EPYC).", "Together these used 5.9 vCPU-minutes."]}}